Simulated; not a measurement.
{"material": "ErPt₂ on GaN(000-1)", "family": "contacts to nitride semiconductors", "design": {"semiconductor": "GaN", "face": "(000-1)", "contact": "ErPt2"}, "name": "ErPt₂ on GaN(000-1)", "semiconductor": "GaN", "semiconductor_face": "(000-1)", "contact": "ErPt2", "contact_structure": "relaxed from COD 1524291", "contact_space_group": "Fd-3m", "spin": "none, so any magnetic order is left out", "terminating_element": null, "segregated_element": null, "method": "Periodic cells of alternating semiconductor and contact, each with two interfaces and its own orientation of the contact, which takes the strain. The learned potential PET-MAD chose each cell's endings and arrangement. Our DFT code then relaxed all but the semiconductor's middle in r²SCAN (PAW, 480 eV). A barrier joins r²SCAN's Fermi level to the bulk's HSE06 band edges through the electrostatic potential in that middle, with spin–orbit coupling in the valence edge. It is the named face's, and the interface energy is the mean of that face's and the opposite one's. The interface energy is against the bulk semiconductor and the strained contact, whose strain energy is the learned potential's, at the chemical potentials given, which are in the middle of any range that is left free, and against the pure element for any added atoms. That with no reservoir has each cell at the potentials that favour it least, of those that the two crystals allow. A relaxation has settled once its forces are under 0.12 eV/Å and the next step promises under 0.03 eV, or once they are under 0.35 eV/Å and two steps have gained under 0.03 eV.", "check_against_measurements": {"summary": "This method failed its comparison with measurements on such contacts. Against published electron barriers of 13 contacts on GaN and AlN, it was 1.16 eV off (root mean square), though studies of n-type and p-type layers differ by more than that among themselves. Within one study, the difference between two contacts was 1.00 eV off, which is worse than the 0.42 eV of predicting none. AlGaN₂, BN, most compounds and interface energies are unchecked. That comparison came before the search was made to favour stoichiometric faces, and a rerun of most of its cases was still worse than predicting none. The calculated gaps of GaN and AlN are 3.15 and 5.61 eV, against a measured 3.43 (Liu et al., MRS Proceedings) and 6.02 (Physical Review B 82, 075208, 2010). So these values are this method's, and aren't known to be a real contact's.", "properties": {}}, "known_limit": "Where our DFT code holds a lanthanide's 4f shell in the core, it uses pslibrary's PAW files with an added f projector. That projector was set by agreement with VASP, so a repeat in VASP isn't wholly independent.", "notes": ["with one cell, the barrier is that of the arrangement found, and another search could give a different one", "on this polar face the barrier is rough, as the potential's slope in the semiconductor's middle is followed in a straight line to the face", "the 4f electrons of Er are held in the core, as for a trivalent atom", "every interface is clean and at 0 K; the search lets the outer 3 to 4 Å of each crystal mix, which for a reactive metal can take up most or all of the contact, as that may be only 11 Å thick", "the search is short and can miss the lowest arrangement, and the barriers have no image lowering or band bending", "the k-mesh is shifted to leave out the zone's centre, so states at a band's very edge aren't sampled; a negative barrier means that the Fermi level lies in the band, and its size is rough", "VASP supplied the band edges' small steps from the k-mesh to the true extrema, and the spin–orbit shift", "the learned potential was given Y in place of Er", "in choosing the cells, any more or less N than a stoichiometric face has was priced at whichever end of the semiconductor's range of chemical potentials favours it least", "the search could add or remove outer atoms, so the element that meets the contact needn't be the one that usually ends this face"], "caution": "Some of these results are doubtful; see the notes after them.", "electron_barrier_eV": 0.03, "hole_barrier_eV": 3.13, "hse06_band_gap_eV": 3.15, "interface_energy_J_per_m2": 1.31, "interface_energy_with_no_reservoir_J_per_m2": 2.42, "values_are": "means over the cells", "cells_without_a_result": 0, "barrier_standard_error_eV": 0.27, "barrier_standard_error_is": "from the 0.27 eV by which such a contact's cells usually scatter", "chemical_potentials_against_the_elements_eV": {"Ga": -0.65, "N": -0.65, "Er": -1.82, "Pt": -0.91}, "cells": [{"contact_face": "(111)", "contact_strains_percent": [2.8, 2.8], "area_angstrom2": 26.4, "formula": "Er9Ga27N27Pt14", "electron_barrier_eV": 0.03, "hole_barrier_eV": 3.13, "interface_energy_J_per_m2": 1.31, "rough_electron_barrier_at_the_opposite_face_eV": 1.32, "k_mesh": [6, 6, 1], "largest_force_eV_per_angstrom": 0.137, "relaxation_settled": true, "thickest_mixed_layer_angstrom": 0.0, "contact_atoms": 23, "contact_atoms_over_3.6_angstrom_from_the_semiconductors": 18, "structure_from_the_learned_potential": {"lattice_angstrom": [[4.783, 2.761, 0.0], [-4.783, 2.761, 0.0], [-2.824, 0.47, 40.915]], "species": ["Er", "Pt", "Er", "Pt", "Pt", "Er", "Ga", "Ga", "N", "N", "N", "Ga", "Ga", "Ga", "N", "N", "N", "Ga", "Ga", "Ga", "Ga", "N", "N", "N", "Ga", "Ga", "Ga", "N", "N", "N", "Ga", "Ga", "Ga", "N", "N", "N", "Ga", "Ga", "Ga", "N", "N", "N", "Ga", "Ga", "Ga", "N", "N", "N", "Ga", "Ga", "Ga", "N", "N", "N", "Ga", "Ga", "Ga", "N", "N", "N", "Er", "Er", "Pt", "Pt", "Pt", "Er", "Pt", "Er", "Pt", "Pt", "Pt", "Er", "Pt", "Er", "Pt", "Pt", "Pt"], "cartesian_positions_angstrom": [[1.281, 4.09, -16.168], [-0.449, 1.412, -15.459], [2.924, 1.323, -14.981], [-4.129, 2.621, -13.415], [0.807, 2.629, -13.334], [-1.679, 1.321, -12.819], [1.441, 2.656, -10.892], [0.167, 5.411, -10.919], [-1.592, 0.906, -10.294], [1.557, 0.932, -9.982], [0.045, 3.7, -9.974], [-1.586, 2.825, -10.192], [1.545, 0.943, -8.032], [0.051, 3.707, -8.026], [-1.594, 2.736, -7.55], [1.618, 2.769, -7.447], [-0.024, 0.011, -7.446], [-1.594, 0.861, -8.158], [-1.594, 2.749, -5.523], [-0.008, 0.004, -5.478], [1.605, 2.764, -5.478], [-3.182, 3.676, -4.896], [3.189, 3.688, -4.876], [-0.005, 3.676, -4.897], [-3.188, 3.682, -2.917], [3.188, 3.682, -2.917], [0.0, 3.682, -2.917], [-1.594, 2.761, -2.277], [0.0, 0.0, -2.277], [1.594, 2.761, -2.277], [-1.594, 2.761, -0.32], [0.0, 0.0, -0.32], [1.594, 2.761, -0.32], [-3.188, 3.682, 0.32], [3.188, 3.682, 0.32], [0.0, 3.682, 0.32], [-3.188, 3.682, 2.277], [3.188, 3.682, 2.277], [0.0, 3.682, 2.277], [-1.594, 2.761, 2.917], [0.0, 0.0, 2.917], [1.594, 2.761, 2.917], [-1.594, 2.764, 4.856], [0.002, 0.003, 4.856], [1.595, 2.765, 4.856], [-3.188, 3.686, 5.517], [3.19, 3.683, 5.517], [-0.002, 3.684, 5.517], [-0.006, 3.685, 7.444], [1.596, 0.93, 7.444], [3.192, 3.681, 7.444], [1.592, 2.777, 8.111], [-4.772, 2.76, 8.11], [-1.604, 2.758, 8.111], [1.556, 2.828, 10.026], [-4.709, 2.772, 10.026], [-1.625, 2.702, 10.027], [1.584, 0.993, 10.79], [-1.53, 0.901, 10.792], [-0.051, 3.645, 10.79], [3.19, 1.844, 12.24], [0.002, 1.845, 12.835], [0.056, 4.786, 14.526], [-2.261, 3.095, 14.528], [2.217, 3.189, 14.524], [0.008, 1.849, 16.18], [-1.593, 4.615, 16.684], [-3.179, 1.847, 17.3], [-0.775, 0.456, 18.874], [-0.804, 3.217, 18.86], [1.601, 1.86, 18.869], [-3.175, 1.834, 20.572], [0.014, 1.861, 21.043], [-1.58, 4.591, 21.496], [0.843, 3.182, 23.251], [-3.97, 3.184, 23.183], [-1.565, 1.822, 23.24]]}, "structure_relaxed_in_r2scan": {"lattice_angstrom": [[4.783, 2.761, 0.0], [-4.783, 2.761, 0.0], [-2.733, 0.668, 40.579]], "species": ["Er", "Pt", "Er", "Pt", "Pt", "Er", "Ga", "Ga", "N", "N", "N", "Ga", "Ga", "Ga", "N", "N", "N", "Ga", "Ga", "Ga", "Ga", "N", "N", "N", "Ga", "Ga", "Ga", "N", "N", "N", "Ga", "Ga", "Ga", "N", "N", "N", "Ga", "Ga", "Ga", "N", "N", "N", "Ga", "Ga", "Ga", "N", "N", "N", "Ga", "Ga", "Ga", "N", "N", "N", "Ga", "Ga", "Ga", "N", "N", "N", "Er", "Er", "Pt", "Pt", "Pt", "Er", "Pt", "Er", "Pt", "Pt", "Pt", "Er", "Pt", "Er", "Pt", "Pt", "Pt"], "cartesian_positions_angstrom": [[1.185, 3.84, -15.993], [-0.446, 1.227, -15.299], [2.861, 1.083, -14.795], [-4.019, 2.485, -13.258], [0.774, 2.514, -13.216], [-1.638, 1.046, -12.838], [1.461, 2.696, -10.775], [0.148, 5.456, -10.763], [-1.585, 0.912, -10.24], [1.601, 0.939, -9.964], [0.002, 3.698, -9.963], [-1.591, 2.904, -10.721], [1.596, 0.934, -8.057], [0.002, 3.694, -8.056], [-1.592, 2.743, -7.459], [1.618, 2.786, -7.453], [-0.019, 0.024, -7.454], [-1.591, 0.924, -8.202], [-1.593, 2.753, -5.514], [-0.01, 0.013, -5.511], [1.606, 2.774, -5.511], [-3.187, 3.687, -4.868], [3.189, 3.687, -4.849], [0.0, 3.687, -4.868], [-3.188, 3.682, -2.917], [3.188, 3.682, -2.917], [0.0, 3.682, -2.917], [-1.594, 2.761, -2.277], [0.0, 0.0, -2.277], [1.594, 2.761, -2.277], [-1.594, 2.761, -0.32], [0.0, 0.0, -0.32], [1.594, 2.761, -0.32], [-3.188, 3.682, 0.32], [3.188, 3.682, 0.32], [0.0, 3.682, 0.32], [-3.188, 3.682, 2.277], [3.188, 3.682, 2.277], [0.0, 3.682, 2.277], [-1.594, 2.761, 2.917], [0.0, 0.0, 2.917], [1.594, 2.761, 2.917], [-1.594, 2.764, 4.867], [0.002, 0.004, 4.867], [1.595, 2.766, 4.867], [-3.187, 3.688, 5.511], [3.191, 3.684, 5.511], [-0.001, 3.685, 5.511], [-0.004, 3.688, 7.461], [1.598, 0.933, 7.46], [3.194, 3.684, 7.461], [1.593, 2.78, 8.1], [-4.769, 2.766, 8.101], [-1.601, 2.761, 8.1], [1.557, 2.827, 10.047], [-4.711, 2.779, 10.049], [-1.62, 2.71, 10.049], [1.6, 0.998, 10.764], [-1.535, 0.897, 10.763], [-0.056, 3.661, 10.764], [3.194, 1.858, 12.259], [0.009, 1.864, 12.965], [0.104, 4.81, 14.438], [-2.225, 3.07, 14.471], [2.209, 3.181, 14.483], [-0.0, 1.809, 16.174], [-1.515, 4.595, 16.587], [-3.204, 1.805, 17.258], [-0.938, 0.507, 18.822], [-0.687, 3.265, 18.797], [1.594, 1.661, 18.69], [-3.236, 1.794, 20.482], [0.144, 1.837, 20.933], [-1.646, 4.559, 21.362], [0.829, 3.094, 23.207], [-4.11, 3.097, 23.086], [-1.639, 1.84, 22.969]]}}], "notes_on_the_results": {"notes": ["at electron barriers under 0.29 eV the Fermi level is inside r²SCAN's own conduction band, whose electrons may hold the barrier up", "the search could add or remove atoms at the chemical potentials given, as if from a reservoir, and the interface energy includes what that gained; had the two crystals been their only source, with pure elements left over, the same cells would give 2.42 J/m², or less if those elements reacted in turn"]}, "run_times": ["structure search with the learned potential PET-MAD (77 atoms): 413 s on 16 vCPUs (AMD EPYC).", "r²SCAN relaxation in our DFT code (77 atoms): 356 s on 16 vCPUs (Intel Xeon).", "r²SCAN single point in our DFT code (77 atoms): 434 s on 16 vCPUs (Intel Xeon)."]}